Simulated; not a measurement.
{"property": "adsorption energy", "adsorbate": "HfBr4", "adsorbate_name": "hafnium tetrabromide", "adsorbate_formula": "Br4Hf", "surface": "Mo(110), with half a layer of O in threefold hollows (2×1)", "series": ["Adsorption of compounds of Hf on Mo(110), with half a layer of O in threefold hollows (2×1), changing the ligands", "Adsorption of HfBr4 on metals with adsorbed O, changing the metal, with its usual cover of O", "Adsorption of HfBr4 on the metals, nitrides and oxides that meet in selective deposition, changing the surface"], "definition": "The energy of the slab with one adsorbate, less those of the relaxed clean slab and the free adsorbate, so that a negative one means binding. It has no zero-point, thermal or spin–orbit term.", "method": "Plane-wave PAW DFT, with a dipole correction and Gaussian smearing of 0.2 eV, extrapolated to none. r²SCAN+rVV10 relaxed the slabs at a cutoff of 570 eV with a Γ-centred 3×3 mesh. rev-vdW-DF2 and vdW-DF2 each relaxed the lowest structure and its references again, with no search of its own (so a looser form may be lower in it) and with the slab scaled to its own lattice, at 510 eV (570 for vdW-DF2). The free adsorbate is in a box, at Γ with 0.01 eV of smearing. The DFT code's cutoffs are the middle of a smooth edge, and its single points have its search for lower electronic states. The slab's runs have no spin.", "slab": "The slab was cut from the bulk crystal, with 4 atomic layers. The lowest 2 are held at the bulk's places. Its cell has 64 Mo and 8 O, and one adsorbate on one side, which is 0.89 per nm².", "search": "The learned potential PET-MAD with D3 and another learned potential proposed poses from 208 starts and 48 further moves. DFT took a few steps in 10 trials, and went on to relax 3. The search was for the whole molecule, and didn't look for its reactions, whose products may lie much lower. Starts were put in contact, so a barrier may lie between the gas and a structure here.", "known_errors": "This sort of face wasn't checked against measurements. On others r²SCAN+rVV10 mostly bound small adsorbates too strongly, with mean errors of 23% for atoms, radicals and CO on bare metals, 31% for other molecules there and 41% on bare conducting compounds. Against the RPA on its own structures, on Cu, Ru, Mo and TiN, r²SCAN+rVV10 bound molecules more strongly by 0.42 eV on average (44%, in 38 cases), and atoms and radicals by 0.45 eV (12%, in 17). rev-vdW-DF2 did so by 21% and 13%. In 70 random cases, two searches that were at least as thorough as this one differed by over 0.05 eV in five (by up to 1.2 eV, or about 50%), and in a sixth only one of them found a minimum with the molecule whole. So a lower structure is missed in a few per cent or more. In 25 cases, 1.3 to 2 times the area moved the energy by 0.02 eV on average (1%), and 0.19 at most. On ten metallic faces two more held layers moved CO's and O's energies by 0.06 eV on average (2%), and by 0.13 at most.", "notes": ["The pattern of O is borrowed from W(110)."], "doubts": ["Some of these results are doubtful; see the notes after them."], "adsorption_energy_eV": {"r²SCAN+rVV10": -3.19, "rev-vdW-DF2": -2.74, "vdW-DF2": -1.73}, "agreement": "The 3 functionals agree on the sign. They span 1.46 eV, or 46% of r²SCAN+rVV10's value.", "in_r²SCAN+rVV10": {"geometry": {"about": "A bond here is a distance within 0.4 Å of the sum of two covalent radii, or 0.3 Å with H.", "binding": "Its Hf is bonded to 2 O of the surface; 1 of its Br is bonded to 1 Mo of the surface; 2 of its Br are each bonded to 2 Mo of the surface.", "bonds_to_the_surface": {"adsorbate Hf (which had bonds to 4 Br) to surface O (which had bonds to 3 Mo)": {"ang": [2.02, 2.02], "bond_index_ICOBI": [0.7, 0.68]}, "adsorbate Br (which had bonds to 1 Hf) to surface Mo (which had 1 O among its neighbours)": {"ang": [2.73, 2.73, 2.75], "bond_index_ICOBI": [0.31, 0.31, 0.27]}, "adsorbate Br (which had bonds to 1 Hf) to surface Mo (which had 2 O among its neighbours)": {"ang": [2.91, 2.98], "bond_index_ICOBI": [0.16, 0.13]}}, "height_of_its_lowest_Br_over_the_outermost_O_ang": 1.32, "its_most_changed_bonds_free_and_adsorbed_ang": {"Br–Hf": [[2.446, 2.964], [2.446, 2.745], [2.446, 2.662], [2.446, 2.492]]}, "largest_move_in_the_slab_but_for_H_ang": {"O": 0.22}, "shortest_distance_to_its_periodic_images_ang": 5.56}, "parts_of_the_energy_eV": {"straining_the_slab": 0.76, "straining_the_adsorbate": 2.87, "between_its_periodic_images_without_the_slab": -0.01, "joining_the_two_in_those_shapes": -6.81}, "rVV10's_term_within_the_whole_eV": -0.94, "bader_charges_e": {"net_on_the_adsorbate's_atoms": 0.12, "at_its_closest_bonds_before_and_after": {"adsorbate Hf (which had bonds to 4 Br)": [2.22, 2.33], "surface O (which had bonds to 3 Mo)": [-1.09, -1.24], "surface Mo (which had 1 O among its neighbours)": [0.37, 0.38], "adsorbate Br (which had bonds to 1 Hf)": [-0.56, -0.55]}}, "dipole_of_the_free_adsorbate_debye": 0.0, "work_function_clean_and_covered_eV": [5.17, 5.26], "d_band_centre_of_the_clean_site_from_the_fermi_level_eV": {"Mo": -0.37}, "vibrations": {"about": "Harmonic and unscaled. The slab is fixed but for atoms bonded to the adsorbate (unless 6.5 or more times as heavy as their partner), so some modes are partly the slab's. The zero-point change is with all of it fixed. The adsorbed list has only modes with over 12% of their kinetic energy on the adsorbate, so it may lack the Hf–O stretching against the surface, in which mostly the slab's lighter atom moves. Modes against the surface are rough, and those under 100 cm⁻¹ aren't listed.", "free_per_cm": [277, 275, 275, 234], "adsorbed_per_cm": [254, 201, 198, 190, 185, 166, 160, 147, 144, 141, 132, 126, 118, 112, 110, 103], "change_of_zero_point_energy_on_adsorption_eV": 0.02}, "structure": {"about": "In Å, from the slab's nearest atom, with z along the outward normal.", "cell_ang": [[10.891, 0.0, 0.0], [-3.63, 10.268, 0.0], [0.0, 0.0, 29.0]], "adsorbate": ["Hf -1.01 1.13 1.33", "Br -3.55 2.17 1.21", "Br 1.78 2.10 1.20", "Br -0.77 1.47 3.79", "Br -2.33 -1.18 1.43"], "nearest_atoms_of_the_slab": ["O 0.00 0.00 0.00", "O -0.93 2.61 -0.04", "Mo -1.66 -0.85 -1.20", "Mo 2.96 1.70 -1.23", "Mo -2.52 1.73 -1.31", "Mo 0.40 1.68 -1.33", "Mo -5.10 1.64 -1.28", "O 4.45 2.62 -0.14", "O -4.76 -2.60 -0.16", "Mo -4.23 -0.96 -1.27", "Mo -3.40 4.33 -1.33", "O -5.65 -0.02 -0.16", "Mo 2.04 4.34 -1.34", "O -1.95 5.16 -0.16", "Mo -3.28 -3.51 -1.28", "O 0.75 -2.57 -0.15", "O 3.49 5.15 -0.16"]}}, "as_the_other_functionals_relaxed_it": {"rev-vdW-DF2": {"lattice_longer_by_percent": 0.1, "bond_from_its_Hf_to_O_ang": 2.03}, "vdW-DF2": {"lattice_longer_by_percent": 2.7, "binding": "Its Hf is bonded to 2 O of the surface; 3 of its Br are each bonded to 1 Mo of the surface.", "bond_from_its_Hf_to_O_ang": 2.09}}, "orbital_levels_from_the_vacuum_eV": {"about": "An empty level within 1.2 eV of the vacuum is left out.", "r²SCAN+rVV10": {"free_adsorbate": {"highest_filled": -7.93, "lowest_empty": -2.91}}}, "notes_on_the_results": {"doubts": ["It counts as whole, but has 1 Br–Hf bond stretched by over 18%, and so has gone part of the way to a reaction."]}, "runs_below": "They are those on the slab with its adsorbate, and any that ran out of memory. The references' had like inputs, and are left out with their warnings. The first steps were stopped after six on purpose, which the DFT code can call a failure.", "run_times": ["relaxations with a learned potential, and not DFT (77 atoms): 31 s on one shared H100.", "search for poses with the learned potential PET-MAD-S 1.6.0 and D3 (77 atoms): 951 s on 16 vCPUs (AMD EPYC).", "r²SCAN+rVV10 first steps from several poses in the DFT code, 3 runs (77 atoms): 864 to 1,883 s each on 8 vCPUs (AMD EPYC).", "r²SCAN+rVV10 relaxation, 2 runs (77 atoms): 527 to 738 s each on 8 vCPUs (Intel Xeon).", "r²SCAN+rVV10 forces at displaced structures, for vibrations, in the DFT code (77 atoms): 13,186 s on 8 vCPUs (AMD EPYC).", "r²SCAN+rVV10 single point (77 atoms): 490 s on 16 vCPUs (AMD EPYC).", "run in the DFT code that needed more memory, 2 runs: 160 to 353 s each on 8 vCPUs (AMD EPYC).", "rev-vdW-DF2 relaxation (77 atoms): 306 s on 8 vCPUs (AMD EPYC).", "rev-vdW-DF2 single point (77 atoms): 101 s on 16 vCPUs (AMD EPYC).", "vdW-DF2 relaxation (77 atoms): 289 s on 16 vCPUs (AMD EPYC).", "vdW-DF2 single point (77 atoms): 86 s on 16 vCPUs (AMD EPYC)."]}